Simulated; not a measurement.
{"formula": "SrNi3Ge2", "space_group": "C2/m", "property": "band gap", "method": {"name": "HSE06, without phonons or spin–orbit coupling", "program": "dft", "known_error": "In our tests HSE06 closed several narrow gaps, of up to 0.3 eV, and an optical one of 0.75 eV. A zero can also be false where the real crystal has a lower symmetry."}, "caution": "The crystal's structure or ground state is in some doubt; see the notes after the results.", "values": {"band_gap_eV": 0.0}, "structure": {"cell": {"a": 15.102, "b": 3.913, "c": 7.318, "beta": 113.74}, "sites": [["Sr", "4i", 0.1528, 0, 0.0683], ["Ni", "4i", 0.0357, 0, 0.3759], ["Ni", "4i", 0.3169, 0, 0.5584], ["Ni", "4i", 0.4155, 0, 0.3608], ["Ge", "4i", 0.1824, 0, 0.6479], ["Ge", "4i", 0.4793, 0, 0.8009]], "relaxed_in": "r²SCAN", "starting_structure": "a calculated one from the Alexandria database"}, "ground_state": {"method": "r²SCAN", "program": "dft", "energy_above_hull_meV_per_atom": 52, "band_gap_eV": 0.0, "magnetic_order": "none"}, "notes_on_the_results": {"notes": ["The remaining notes are on the crystal's structure and ground state.", "Another structure of this formula, one from the Materials Project in space group P6_3/mmc, lies 48 meV per atom below the crystal."]}, "run_times": {"this_property": ["HSE06 single point with band energies (12 atoms, 80 k-points, bands at 10 k-points): 59 s on 16 vCPUs (Intel Xeon)."]}}